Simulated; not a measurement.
{"formula": "Pb2ZrTiO6", "space_group": "R3m", "property": "point defect", "of": {"defect": "Ta on Pb's site", "site": ["Pb", "3a", 0, 0, 0]}, "method": {"name": "HSE06 supercell at one k-point, with the atoms relaxed from where r²SCAN left them after a search in PBEsol, and corrected for its size, with r²SCAN's changes of energy in a larger supercell of 130 atoms", "program": "VASP 6.6.1, with our DFT code for the band gap and the permittivities, and pydefect 0.10.1 for the correction", "known_error": "Twelve levels of V to Ni in five semiconductors, none an oxide or halide, lay 0.2 eV too near the valence band on average and up to 0.75; those tests had no larger supercell, no relaxation in the hybrid and no 4d or 5d guest. This method failed a later check on impurities of many sorts, though it would have passed without the cases in Ge. It missed 11 of 52 measured levels, and we allowed at most a fifth. With each missed one put at a band edge, it was off by 17% of the gap on average, and a guess of mid-gap by 24%. That leaves out 54 more, which it hadn't settled or hadn't been run for. Of the 33 in hosts other than Ge it missed 2, and was off by 9%, against that guess's 24%."}, "notes": ["Where Ta has a partly filled d or f shell, its levels are less sure, since its starting structures and spins come from semilocal functionals, and a hybrid too can misplace such a shell.", "Each charge's spin was chosen at a k-point that splits degenerate levels, and in PBEsol unless another came close there, so a higher one may be the true one. Only the nearest neighbours are listed, so longer bonds may be left out. An element's sites are numbered in the order in which the structure lists them.", "In such a compound of Pb and Ti, HSE06's gap may be too wide as well as too narrow, and the levels' depths err with it.", "Spin–orbit coupling is left out, though it is strong in the 5d shell of Ta, so any level or spin that involves that shell is less sure.", "The remaining notes are on the crystal's structure and ground state.", "In a wide-gap oxide of Ti, V, Nb, Ta, Mo or W, the gap in r²SCAN is typically 0 to 15% below the measured edge of absorption, by our tests."], "caution": "Some of these results are doubtful; see the notes after them.", "values": {"host_band_gap_eV": 3.9, "stable_charges": [3, 2, 1, 0], "further_charges_may_be_stable": true, "transition_levels": [{"charges": "+3/+2", "above_valence_band_eV": 2.98, "below_conduction_band_eV": 0.93}, {"charges": "+2/+1", "above_valence_band_eV": 3.49, "below_conduction_band_eV": 0.41}, {"charges": "+1/0", "above_valence_band_eV": null, "below_conduction_band_eV": null}], "capture_of_a_carrier": {"charge_before": 2, "captures": "hole", "zero_phonon_line_eV": 2.98, "relaxation_energy_eV": 0.97, "mean_phonon_energy_meV": 75, "huang_rhys_factor": null, "classical_barrier_to_nonradiative_capture_eV": 1.05, "emission_peak_if_radiative_eV": 2.01, "emission_width_at_300_K_eV": 0.67}}, "structure": {"cell": {"a": 5.735, "c": 14.245}, "sites": [["Pb", "3a", 0, 0, 0], ["Pb", "3a", 0, 0, 0.4975], ["Zr", "3a", 0, 0, 0.7296], ["Ti", "3a", 0, 0, 0.2297], ["O", "9b", 0.1667, 0.8333, 0.2936], ["O", "9b", 0.1768, 0.8232, 0.7987]], "relaxed_in": "r²SCAN", "starting_structure": "a calculated one from the Materials Project"}, "ground_state": {"method": "r²SCAN", "program": "our DFT code", "energy_above_hull_meV_per_atom": 31, "magnetic_order": "none"}, "notes_on_the_results": {"notes": ["Charges from +3 to +1 were calculated, in a supercell of 60 atoms whose images lie 10.0 Å apart. There, at one mean-value k-point, away from Γ, VASP relaxed 24 defect structures with PBEsol, and then, with r²SCAN, the best at each charge that the defect held. A relaxation stops, often at its first step in the second functional, once it is predicted to gain under 4 meV more in the first or 8 meV in the second, and that gain is counted. One that runs out of steps may have up to 50 meV left. The size correction (after Kumagai and Oba) uses a static permittivity of 30 to 171 by axis. Each of two sites of Pb had its own search through the charges. The numbers here are for the site Pb1, on which the defect costs least in PBEsol at a charge of +3.", "VASP then relaxed the perfect cell and four of the defect's structures in HSE06, on the same lattice. The perfect cell's atoms moved by up to 0.03 Å, which gained 0.04 eV, and the defect's structures were given the same moves beforehand. The valence-band top is the perfect cell's highest level, moved by r²SCAN's step from its k-point to the true top. The gap of 3.90 eV is HSE06's by our DFT code on r²SCAN's structure, plus the 0.02 eV by which relaxing widened it at the cell's k-point. These values leave out spin–orbit coupling, which narrows the ground state's gap by 0.04 eV.", "With r²SCAN, VASP also relaxed the states that are stable or nearly so in a larger supercell, of 130 atoms whose images lie 12.8 Å apart, and corrected them likewise. That changed their energies by −0.05 eV at +3, −0.04 eV at +2 and +0.26 eV at +1. HSE06 wasn't run in that cell, and its energies at those charges are given the same changes. A still larger cell might move a level by up to as much again, either way.", "As the Fermi level rises through the gap, the defect's charge goes from +3 to +2, then +1, then 0. (+3/+2) lies 2.98 eV above the valence-band top and 0.93 eV below the conduction-band bottom. (+2/+1) lies 3.49 eV above the valence-band top and 0.41 eV below the conduction-band bottom. (+1/0) isn't settled: at a charge of 0, its electron might trap itself in so polar a crystal, and no distortion that would trap it was calculated. It isn't known whether the defect can turn negative.", "Counting from the valence-band top, the study from r²SCAN's energies, in HSE06's gap of 3.88 eV on r²SCAN's structure, has (+3/+2) at 3.18 eV; (+2/+1) at 3.30 eV; (+1/0) not settled. That study's energy at a charge of +2 isn't plain r²SCAN's, whose self-interaction tends to spread a carrier. The trapped electron's energy is taken from its orbital, as calculated in the same structure without that carrier.", "At a charge of +3, it has 6 O at 1.89 to 2.15 Å, where Pb had 9 O at 2.41 to 2.93 Å (of which 3 O are now 3.59 to 3.89 Å away), and lies 0.8 Å off the site, and 3 O atoms have moved 0.7 to 0.9 Å towards the defect's site. At a charge of +2, with one unpaired electron and 90% of the atoms' spin on one Ti, it has 6 O at 1.89 to 2.16 Å, where Pb had 9 O at 2.41 to 2.93 Å (of which 3 O are now 3.65 to 3.84 Å away), and lies 0.8 Å off the site, and 3 O atoms have moved 0.8 Å towards the defect's site. At a charge of +1, it has 4 O at 1.94 to 1.97 Å, where Pb had 9 O at 2.41 to 2.93 Å (of which 7 O are now 3.33 to 4.06 Å away), and lies 1.6 Å off the site.", "The defect's own relaxation in HSE06 gained 0.05 eV at +3, 0.29 eV at +2 and 0.08 eV at +1. With self-interaction taken out, the study in r²SCAN traps an electron 0.70 eV from the conduction-band bottom, at a charge of +2. Methods can differ by half an eV or more on such a carrier, even on one structure.", "At a charge of +2 the defect can capture a hole from the valence-band top, which frees 2.98 eV. The atoms then move, by 3.7 amu^½ Å in mass-weighted distance, and give 0.97 eV to phonons, so the emission peaks at 2.01 eV. Of that relaxation, 0.29 eV is the correction for the cell's size, mostly for the ions' polarisation beyond it. The motion and its forces are only those within the cell. By the forces that set off that motion, the phonons' mean energy is 75 meV, and so the Huang–Rhys factor is 13. That makes the band 0.63 eV wide at half its height in the cold, and 0.67 eV at 300 K. The two states' parabolas cross 1.0 eV up, which is the classical barrier to capture without light. Any error in HSE06's gap passes into these energies. Stiff modes rule the phonons' mean energy, and far softer ones the atoms' motion, so that Huang–Rhys factor can't be trusted. This isn't the light of a transition within Ta's own d or f shells, which wasn't calculated. In our one test, HSE06 put the emission of C in GaN 0.6 eV too low.", "The levels on the other site are only for information, and are from r²SCAN's energies in the first supercell, counted from HSE06's valence-band top. On Pb2 it costs 0.09 eV more in mid-gap, and has (+3/+2) at 2.99 eV; (+2/+1) at 3.15 eV; (+1/0) not settled. So a lower state on another site may have been missed.", "The functionals r²SCAN, HSE06 and DD-RSH-CAM agree that this defect can turn positive (a donor level), and that it is stable at a charge of +3, +2, +1 and 0. A level counts here however deep it is, and needn't dope the crystal. Further charges may be stable in each. Of the levels that can be compared, (+3/+2) differs most: r²SCAN, HSE06 and DD-RSH-CAM put it 82%, 76% and 65% of the way up their gaps, and differ by 17% of the gap. Levels that aren't settled in r²SCAN, HSE06 or DD-RSH-CAM are left out of this comparison, and the functionals may differ more on those. These results aren't independent: each hybrid starts from r²SCAN's structures and spins and tries no other charge, and r²SCAN takes HSE06's band edges.", "The remaining notes are on the crystal's structure and ground state.", "Another structure of this formula, one from the Materials Project in space group P4mm, lies 10 meV per atom below the crystal."]}, "run_times": {"this_property": ["Our DFT code, r²SCAN single point (10 atoms, 4×4×4 k-mesh): 6 s on 4 vCPUs (AMD EPYC).", "Our DFT code, HSE06 single point with band energies (10 atoms, 50 k-points, bands at 3 k-points): 34 s on 16 vCPUs (AMD EPYC).", "Our DFT code, r²SCAN single point with band energies (10 atoms, 5×5×5 k-mesh, bands at 4 k-points): 7 s on 4 vCPUs (AMD EPYC).", "Our DFT code, r²SCAN DFPT Γ-point phonons, permittivity and Born charges with their ground state (10 atoms, 4×4×4 k-mesh, further k-points of its own for the field's response): 17 s on 16 vCPUs (AMD EPYC).", "Our DFT code, r²SCAN DFPT Γ-point phonons with their ground state (10 atoms, 320 k-points): 36 s on 16 vCPUs (AMD EPYC).", "pydefect, finite-size charge corrections, 62 runs: 2 to 9 s each on 4 vCPUs, summing to 4.0 min.", "Its runs, timed or not, include those on the perfect crystal, and the semilocal search for the defect's structures."]}}